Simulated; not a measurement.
{"formula": "La2O2(CO3)", "space_group": "Ama2", "property": "electric field gradients and quadrupole couplings", "method": {"name": "r²SCAN", "program": "dft", "known_error": "In our tests on 74 crystals, 83 quadrupole couplings of various elements lay typically 10% from the measured ones, and within 25% four times in five, though small ones can be far off."}, "notes": ["The gradients are for atoms at rest. Vzz is the tensor's principal value of largest size. A coupling is the size of eQVzz/h, for the isotope's tabulated quadrupole moment Q (Stone, IAEA, INDC(NDS)-0833, 2021). A site's number counts its element's sites in the structure's order.", "The remaining notes are on the crystal's structure and ground state.", "The gap in r²SCAN is typically 20 to 30% too narrow, by our tests."], "caution": "Some of these results are doubtful; see the notes after them.", "values": {"sites": {"La": {"Vzz_1e21_V_per_m2": -7.46, "asymmetry": 0.31, "Vzz_axis": "towards a neighbouring O", "isotope": "139La", "quadrupole_coupling_size_MHz": 37.2, "highest_NQR_line_MHz": 7.89}, "C": {"Vzz_1e21_V_per_m2": 2.96, "asymmetry": 0.13}, "O1": {"Vzz_1e21_V_per_m2": 10.8, "asymmetry": 0.89, "isotope": "17O", "quadrupole_coupling_size_MHz": 6.66, "highest_NQR_line_MHz": 1.79}, "O2": {"Vzz_1e21_V_per_m2": -0.94, "asymmetry": 0.22, "isotope": "17O", "quadrupole_coupling_size_MHz": 0.584, "highest_NQR_line_MHz": 0.174}, "O3": {"Vzz_1e21_V_per_m2": 12.4, "asymmetry": 0.9, "isotope": "17O", "quadrupole_coupling_size_MHz": 7.68, "highest_NQR_line_MHz": 2.07}}}, "structure": {"cell": {"a": 16.006, "b": 7.002, "c": 4.115}, "sites": [["La", "8c", 0.0953, 0.1672, 0], ["C", "4b", 0.25, 0.0358, 0.3905], ["O", "4b", 0.25, 0.1223, 0.1177], ["O", "8c", 0.0568, 0.3325, 0.5013], ["O", "8c", 0.179, 0.4941, 0.0213]], "relaxed_in": "r²SCAN", "starting_structure": "a calculated one from the Materials Project"}, "ground_state": {"method": "r²SCAN", "program": "dft", "energy_above_hull_meV_per_atom": 23, "magnetic_order": "none"}, "notes_on_the_results": {"notes": ["Where the asymmetry is near 1, Vzz's sign and axis say little.", "The remaining notes are on the crystal's structure and ground state.", "The crystal lies 23 meV per atom above another structure of this formula, one from the Materials Project in space group C2/c."]}, "run_times": {"this_property": ["r²SCAN single point with electric field gradients (16 atoms, 200 k-points): 29 s on 4 vCPUs (AMD EPYC)."]}}